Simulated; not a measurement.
{"reaction": "SiCl(OH)3 → Si(OH)3 + Cl", "what": "Loss of Cl from chlorotrihydroxysilane as a radical, in the gas", "ligands": {"OH": "hydroxo"}, "about": "Each species is calculated as one uncharged molecule in vacuum, in its lowest form found, whatever its form in a real solid, liquid or vapour. Molecules are chosen to fill series, and some have never been made.", "series": ["Loss of Cl from MCl(OH)3 as a radical, in the gas", "Loss of X from Si(OH)3X as a radical, in the gas", "Loss of Cl from SiClZ3 as a radical, in the gas", "Loss of Cl from SiClₙ(OH)₄₋ₙ as a radical, in the gas"], "method": {"program": "The DFT code, in Gaussian basis sets, with all electrons and scalar relativity (X2C).", "structures": "Shapes, conformers and spins were searched with the learned potential OrbMol-v2. The lowest few of each spin were then relaxed in PBE0-D3(BJ), which also gave the harmonic vibrations. That used x2c-TZVPPall on C and H, and the energies' basis on other atoms.", "energies": "Single points on those structures, each with a search for lower electronic states, in x2c-TZVPPall (quadruple zeta from K on) with added diffuse functions, and with no counterpoise correction. Open shells are unrestricted, and so is a singlet where that lowers it. Each species has the spin that is lowest in ωB97M-V, which is the main method. ωB97M(2) is a double hybrid.", "CCSD(T)": "On restricted Hartree–Fock orbitals, in x2c-TZVPPall, plus MP2's change on going to x2c-QZVPPall with added diffuse functions. Hf to Hg instead have cc-pwCVTZ-PP and cc-pwCVQZ-PP, with core potentials. The valence is correlated, with any shells just under it, and the rest is frozen. It isn't extrapolated to a complete basis.", "thermal_terms": "An ideal gas at 1 bar, of rigid rotors with PBE0-D3(BJ)'s unscaled harmonic vibrations. The entropy of modes under about 100 cm⁻¹ is damped by Grimme's formula. Only one conformer counts, so entropies and free energies of floppy molecules are rough. All the methods share these terms, and the spin–orbit shift.", "charges_and_bond_orders": "Intrinsic charges and spin populations come from the DFT code's own form of intrinsic atomic orbitals, and bond orders are Wiberg–Mayer indices in similar orbitals.", "spin_orbit_coupling": "Only degenerate radicals' first-order lowering is counted, from their PBE0 orbitals, or for a free atom from the DFT code's built-in PBE atom."}, "check_against_measurements": "On 36 measured main-group bond enthalpies (nearly all to H, halogens or alkyls, and none of them to Ga or In), ωB97M-V is off by a mean of 10 kJ/mol (3.1%), and passes the marks that were set beforehand. Its changes between like molecules are 18% off, and 40 of the 40 clear ones have the right sign. The other methods' mean errors are PBE0-D3(BJ) 4.7% on 39, r²SCAN-D4 5.4% on 39, ωB97M(2) 3.3%, CCSD(T) 3.3% on 38. Cases that the two ωB97M functionals were probably fitted to don't count for those.", "check_of_the_search": "Of 139 random reactions that were searched again, with 2.5 times the effort and other random starts, 0 of 263 species and 2 of 32 saddles came out over 4 kJ/mol lower. The largest fall in a barrier was 41 kJ/mol (13%). The reaction enthalpies moved by a mean of 0.1 kJ/mol (0.04%). That leaves out 1 whose repeat hadn't ended.", "products_less_reactants": {"enthalpy_at_298_K_kJ_per_mol": {"ωB97M-V": 503.0, "PBE0-D3(BJ)": 484.0, "r²SCAN-D4": 483.1, "ωB97M(2)": 495.7, "CCSD(T)": 491.7}, "agreement": "The 5 values agree on its sign. They span 20 kJ/mol, or 4% of ωB97M-V's.", "its_parts_kJ_per_mol": {"ωB97M-V electronic energy": 511.2, "spin–orbit shift": -3.7, "PBE0-D3(BJ) zero-point energy": -7.9, "heating to 298 K": 3.3}, "PBE0-D3(BJ)_entropy_at_298_K_J_per_mol_K": 140, "ωB97M-V_Gibbs_energy_at_1_bar_kJ_per_mol": {"298 K": 461, "500 K": 432, "700 K": 404}, "D3(BJ)_dispersion's_part_of_PBE0's_value_kJ_per_mol": 5.6}, "the_broken_bond_in_PBE0-D3(BJ)": {"ligand": "Cl", "distances_Å": {"Si–Cl": 2.059}, "bond_order": 0.84, "relaxed_force_constant_N_per_m": 266, "ligand's_intrinsic_charge_e": -0.37, "ligand's_Bader_charge_e": -0.79, "electronic_energy_to_part_the_unrelaxed_fragments_kJ_per_mol": 494, "their_relaxation_afterwards_kJ_per_mol": {"the rest": -3, "the ligand": 0}}, "ceilings_on_the_rate": {"method": "A rough ceiling, as no path was searched: the equilibrium constant, times the rate at which the two products would rejoin if every collision of hard spheres 5 Å across did so, and at most kT/h. A barrier to rejoining, a change of spin or the need to line up makes the real rate lower, perhaps by powers of ten. It's the forward rate alone, in the high-pressure limit, so a small molecule at a reactor's pressure can be far slower, and a surface far faster. The rates aren't checked against measurements, and an error of 10 kJ/mol changes one 8-fold at 300 °C. The methods share their entropies, whose error can be tenfold too, and isn't in the spread.", "200 °C": {"log10_of_the_rate_per_s": {"ωB97M-V": -38.3, "PBE0-D3(BJ)": -36.2, "r²SCAN-D4": -36.1, "ωB97M(2)": -37.5, "CCSD(T)": -37.0}, "spread_across_methods_in_powers_of_ten": 2.2, "in_ωB97M-V": {"set_by": "the products' parting", "ΔH_kJ_per_mol": 503, "log10_of_the_prefactor_of_exp(−ΔH/RT)_per_s": 17.3}}, "300 °C": {"log10_of_the_rate_per_s": {"ωB97M-V": -28.6, "PBE0-D3(BJ)": -26.9, "r²SCAN-D4": -26.8, "ωB97M(2)": -27.9, "CCSD(T)": -27.6}, "spread_across_methods_in_powers_of_ten": 1.8, "in_ωB97M-V": {"set_by": "the products' parting", "ΔH_kJ_per_mol": 504, "log10_of_the_prefactor_of_exp(−ΔH/RT)_per_s": 17.3}}, "400 °C": {"log10_of_the_rate_per_s": {"ωB97M-V": -21.8, "PBE0-D3(BJ)": -20.3, "r²SCAN-D4": -20.3, "ωB97M(2)": -21.2, "CCSD(T)": -20.9}, "spread_across_methods_in_powers_of_ten": 1.5, "in_ωB97M-V": {"set_by": "the products' parting", "ΔH_kJ_per_mol": 504, "log10_of_the_prefactor_of_exp(−ΔH/RT)_per_s": 17.3}}}, "species": [{"species": "SiCl(OH)3", "name": "chlorotrihydroxysilane", "formula": "H3ClO3Si", "spin": "singlet", "starts_relaxed": {"by the learned potential": 32, "by DFT, until clearly higher": 5}, "in_PBE0-D3(BJ)": {"bonds_to_the_centre": [{"ligand": "Cl", "count": 1, "distances_Å": {"Si–Cl": 2.059}, "bond_order": 0.84, "relaxed_force_constant_N_per_m": 266, "ligand's_intrinsic_charge_e": -0.37}, {"ligand": "OH", "count": 3, "distances_Å": {"Si–O": 1.62}, "bond_order": 0.8, "relaxed_force_constant_N_per_m": 518, "ligand's_intrinsic_charge_e": -0.44}], "angles_degrees": {"Cl–Si–O": [109], "O–Si–O": [109, 110]}, "centre's_charge_e": {"intrinsic": 1.7, "Bader": 3.21}, "dipole_moment_D": 0.65, "highest_filled_level_eV": -9.19, "orbital_gap_eV": 8.62, "zero_point_energy_kJ_per_mol": 118.4, "entropy_at_298_K_J_per_mol_K": 344, "strongest_harmonic_infrared_bands_[cm⁻¹,km/mol]": [[276, 140], [821, 440], [845, 320], [1010, 291], [3944, 328]], "atoms_Å": "Si 0.000 0.000 0.000; Cl -1.899 0.424 0.675; O 0.940 1.307 0.177; H 0.642 2.134 -0.199; O 0.616 -1.228 0.857; H 0.631 -1.154 1.810; O -0.064 -0.412 -1.565; H -0.664 -1.109 -1.827"}}, {"species": "Si(OH)3", "name": "trihydroxosilicon", "formula": "H3O3Si", "spin": "doublet", "⟨S²⟩_in_ωB97M-V": 0.751, "starts_relaxed": {"by the learned potential": 32, "by DFT, until clearly higher": 4}, "in_PBE0-D3(BJ)": {"bonds_to_the_centre": [{"ligand": "OH", "count": 3, "distances_Å": {"Si–O": 1.64}, "bond_order": 0.84, "relaxed_force_constant_N_per_m": 463, "ligand's_intrinsic_charge_e": -0.45}], "angles_degrees": {"O–Si–O": [108]}, "centre's_charge_e": {"intrinsic": 1.36, "Bader": 2.45}, "centre's_intrinsic_spin_population": 0.73, "dipole_moment_D": 1.44, "highest_filled_level_eV": -5.88, "orbital_gap_eV": 3.86, "zero_point_energy_kJ_per_mol": 110.5, "entropy_at_298_K_J_per_mol_K": 319, "strongest_harmonic_infrared_bands_[cm⁻¹,km/mol]": [[150, 106], [259, 186], [797, 507], [949, 254], [3929, 315]], "atoms_Å": "Si 0.000 0.000 0.000; O -1.022 1.239 -0.331; H -1.596 1.535 0.376; O -0.897 -1.323 0.365; H -0.425 -2.130 0.571; O 0.868 -0.326 -1.353; H 1.438 0.368 -1.686"}}, {"species": "Cl", "name": "chlorine atom", "formula": "Cl", "smiles": "[Cl]", "spin": "doublet", "⟨S²⟩_in_ωB97M-V": 0.752}], "run_times": ["search over shapes, conformers and spins, with the learned potential OrbMol-v2, 2 runs (7 to 8 atoms): 27 to 33 s each on 4 vCPUs (AMD EPYC).", "PBE0-D3(BJ) relaxations and vibrations, in the DFT code, 3 runs (1 to 8 atoms): 5 to 147 s each on 4 vCPUs (AMD EPYC, Intel Xeon).", "single points in four functionals, with PBE0's charges and bond orders, in the DFT code, 3 runs (1 to 8 atoms): 7 to 56 s each on 4 vCPUs (AMD EPYC, Intel Xeon).", "CCSD(T) in a triple-zeta basis, and MP2 in a quadruple-zeta one, in the DFT code, 2 runs (7 to 8 atoms): 27 to 36 s each on 8 vCPUs (AMD EPYC).", "CCSD(T) in a triple-zeta basis, and MP2 in a quadruple-zeta one, in the DFT code (1 atoms): 4 s on 4 vCPUs (AMD EPYC).", "PBE0-D3(BJ) single points of the two unrelaxed fragments, in the DFT code (7 atoms): 4 s on 4 vCPUs (AMD EPYC)."]}